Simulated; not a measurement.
{"material": "amorphous Ta₂O₅", "defect": "interstitial O", "method": "These results are calculated by density functional theory, in the hybrid HSE06 unless a key names another functional. The film is modelled by 6 periodic cells, with no surface, which were chosen from 8 for a low energy and a wide gap. First the learned potential PET-MAD-S 1.6 quenched them from the melt at about 70 K/ps, with springs to keep hot anions from pairing. r²SCAN then aged each by keeping whichever of over 100 local disturbances lowered it, and r²SCAN+rVV10 relaxed it to zero stress. Plain r²SCAN then relaxed its atoms once more. Each site is a random hollow of a cell. The film only relaxes about the defect, and isn't melted or annealed with it. The search can move the defect by a bond or more, and to another place at each charge. Our plane-wave PAW DFT code relaxed each charge at fixed volume and spin, first in r²SCAN (500 eV) from distorted starts and from the neighbouring charges' structures, and then in HSE06 (450 eV) from the best of those, at Γ. Spin–orbit coupling and zero-point motion are left out. Charged cells have Kumagai and Oba's correction, and vertical levels that of Gake et al., both in our own code, with the film's dielectric constants from perturbation theory in r²SCAN, at Γ in one to three of its cells.", "known_error": "In our tests, mostly on vacancies, H and main-group guests in oxides and nitrides, a site's thermodynamic level in HSE06 moved by 0.05 eV in VASP at the same structures (root mean square), by 0.2 in a cell four times as large, and by 0.2 with 60% more starts, which moved a mean of six sites by 0.1. Most hardly moved, and a few by 1 eV or more. Those starts moved HSE06's vertical levels by 0.4 eV, and formation energies in both HSE06 and r²SCAN by 0.2, apart from two sites in Si₃N₄. Where we compared them, HSE06's gaps of such cells lay from about 1.5 eV under measured ones (SiO₂ and AlN) to about 1 over (Nb₂O₅), so whether a level near an edge is in a real film's gap isn't settled.", "check_against_measurements": "In HSE06, eleven vertical levels in amorphous oxides were 0.9 eV from measured absorption, photoemission and detrapping energies (root mean square), which misses our bar of 0.6, though an absorption also has the attraction that these leave out. The error in a change was 1.2 eV, against 2.1 for predicting none. HSE06's thermodynamic levels in two silicate glasses failed against redox potentials in melts: under 80% of pairs were in order, and changes were worse than predicting none. A melt compensates each charge and these cells don't, and the errors follow the defect's charge, by about 1 eV for each unit.", "definitions": "A level is the Fermi level at which two relaxed charges are equal in energy, whatever barrier lies between them. A vertical level keeps the atoms of its first charge, and has no attraction between electron and hole. Each method's edges are its own highest filled and lowest empty levels of the same cell with nothing added. They can be tail states, and they and the film's own traps can lie on the miscoordinated atoms that a fast quench leaves. U is the level at which a charge gains an electron less that at which it loses one. It is given only at sites where every carrier is on or beside the defect, so its mean needn't be the difference of the mean levels. A carrier counts as spread if under about half of it lies in a sphere of 15 atoms' volume. So small a cell can't hold a shallow, hydrogen-like state. A state with no unpaired electron is spin-restricted. Each method has its own state of each charge, which is the lowest that it found, except that one with a spread carrier has to be 0.7 eV lower to count, and one with a carrier trapped elsewhere 0.5 eV. Charges that weren't tried can be lower, as the film itself can trap further carriers. A bond is any contact within 0.45 Å of the covalent radii's sum that no third atom bridges at over 80°. Formation energies have the Fermi level at the method's own valence edge, and exchange atoms with O₂ molecules. They leave out what the glass itself gained, where undoing the defect shows a gain. An atom's spin or share is that in its Voronoi cell.", "charges_tried": ["+1", "0", "−1", "−2"], "site": "5 of 6", "place_angstrom": [9.14, 3.26, 10.42], "the_host_cells_atoms_by_number_of_bonds_in_r2scan": {"O": {"2": 46, "3": 28, "4": 1}, "Ta": {"5": 4, "6": 22, "7": 4}}, "structure_before_relaxing_made_from_the_r2scan_host": {"lattice_angstrom": [[11.188, -0.169, 0.145], [-0.169, 11.082, -0.002], [0.145, -0.003, 11.201]], "positions_angstrom": {"O1": [6.1, 0.51, 3.44], "O2": [3.11, 2.19, 7.35], "O3": [4.38, 4.87, 0.02], "O4": [6.13, 5.09, 5.58], "O5": [0.82, 10.47, 2.0], "O6": [4.6, 9.61, 4.82], "O7": [9.09, 10.78, 1.97], "O8": [0.57, 0.98, 8.39], "O9": [0.73, 4.13, 7.54], "O10": [9.71, 7.68, 3.4], "O11": [3.5, 2.63, 1.59], "O12": [9.59, 8.35, 9.29], "O13": [4.01, 9.97, 1.25], "O14": [8.76, 10.92, 9.41], "O15": [4.6, 9.09, 10.07], "O16": [3.33, 5.51, 2.93], "O17": [3.1, 0.1, 9.02], "O18": [5.71, 1.5, 1.23], "O19": [4.59, 2.23, 10.13], "O20": [6.05, 4.83, 8.09], "O21": [6.39, 0.8, 9.21], "O22": [9.71, 0.14, 6.88], "O23": [9.81, 6.3, 5.38], "O24": [10.11, 3.0, 6.06], "O25": [3.86, 6.84, 5.2], "O26": [0.37, 4.98, 4.87], "O27": [10.15, 3.55, 3.37], "O28": [6.95, 10.17, 12.5], "O29": [2.79, 3.98, 9.33], "O30": [-0.03, 6.55, 7.56], "O31": [8.14, 2.35, 8.05], "O32": [9.14, 8.61, 0.85], "O33": [0.93, 9.66, 8.52], "O34": [7.57, 3.11, 5.21], "O35": [7.09, 9.66, 7.77], "O36": [0.01, 6.6, 10.35], "O37": [0.49, 1.55, 3.14], "O38": [0.89, 6.17, 2.88], "O39": [8.79, 1.08, 3.94], "O40": [1.52, 7.44, 5.15], "O41": [5.89, 5.18, 2.36], "O42": [2.36, 9.25, 3.44], "O43": [8.45, 7.59, 7.0], "O44": [1.82, 1.86, 10.88], "O45": [2.09, 7.64, 9.39], "O46": [1.74, 10.23, 5.74], "O47": [2.69, 7.3, 1.06], "O48": [7.92, 6.28, 9.79], "O49": [4.79, 10.83, 7.16], "O50": [7.19, 0.45, 6.14], "O51": [6.9, 3.79, 10.48], "O52": [0.43, 8.21, 1.3], "O53": [1.65, 4.66, 0.56], "O54": [2.71, 4.32, 5.5], "O55": [5.72, 6.98, 11.16], "O56": [10.16, 5.57, 1.59], "O57": [7.99, 1.14, 0.3], "O58": [3.09, 0.8, 3.71], "O59": [7.5, 2.82, 2.52], "O60": [0.53, 1.07, 5.44], "O61": [8.24, 5.35, 3.58], "O62": [7.25, 9.03, 10.39], "O63": [5.06, 3.07, 3.88], "O64": [3.33, 8.65, 7.23], "O65": [7.87, 9.23, 5.02], "O66": [10.68, -0.37, -0.19], "O67": [5.18, 7.85, 2.11], "O68": [5.91, 7.12, 8.54], "O69": [3.61, 5.64, 7.52], "O70": [5.64, 2.48, 7.24], "O71": [10.62, 9.77, 4.23], "O72": [2.04, 9.85, 10.88], "O73": [10.64, 8.9, 6.71], "O74": [8.71, 4.79, 7.34], "O75": [5.92, 7.94, 6.22], "Ta76": [8.67, 10.23, 11.2], "Ta77": [4.54, 1.67, 2.87], "Ta78": [6.48, 2.0, 10.72], "Ta79": [6.83, 4.14, 3.71], "Ta80": [2.9, 3.38, -0.1], "Ta81": [3.0, 8.69, 5.35], "Ta82": [2.57, 3.99, 7.44], "Ta83": [1.21, 0.3, 10.06], "Ta84": [7.77, 7.99, 8.67], "Ta85": [10.18, 5.46, 3.55], "Ta86": [0.65, 6.26, 0.85], "Ta87": [8.11, 0.46, 7.83], "Ta88": [3.06, 9.19, 9.05], "Ta89": [5.53, 8.94, 0.55], "Ta90": [11.35, 10.69, 7.07], "Ta91": [5.21, 6.3, 6.72], "Ta92": [6.24, 5.57, 9.9], "Ta93": [4.51, 6.12, 1.58], "Ta94": [7.18, 3.6, 6.96], "Ta95": [10.26, 9.18, 2.29], "Ta96": [4.57, 1.22, 8.19], "Ta97": [10.3, 2.02, 4.45], "Ta98": [7.61, 0.88, 2.38], "Ta99": [10.47, 4.8, 6.7], "Ta100": [0.14, 7.77, 8.89], "Ta101": [9.44, 8.26, 5.37], "Ta102": [1.36, 0.01, 3.9], "Ta103": [2.2, 5.79, 4.43], "Ta104": [6.16, 9.85, 5.91], "Ta105": [2.3, 9.15, 1.49], "O106": [9.14, 3.26, 10.42]}}, "gap_in_hse06_ev": 4.89, "gap_in_r2scan_ev": 3.77, "levels": [{"charges": "+1/0", "above_valence_edge_in_hse06_ev": 1.82, "below_conduction_edge_in_hse06_ev": 3.06, "above_valence_edge_in_r2scan_ev": 1.02}, {"charges": "0/−1", "above_valence_edge_in_hse06_ev": 2.73, "below_conduction_edge_in_hse06_ev": 2.15, "above_valence_edge_in_r2scan_ev": 1.77}, {"charges": "−1/−2", "above_valence_edge_in_hse06_ev": 1.8, "below_conduction_edge_in_hse06_ev": 3.08, "above_valence_edge_in_r2scan_ev": 1.09}, {"charges": "0/−2", "above_valence_edge_in_hse06_ev": 2.27, "below_conduction_edge_in_hse06_ev": 2.62, "above_valence_edge_in_r2scan_ev": 1.43}], "vertical_levels": [{"from_charge": "+1", "to_charge": "0", "above_valence_edge_in_hse06_ev": 3.45, "below_conduction_edge_in_hse06_ev": 1.44}, {"from_charge": "0", "to_charge": "+1", "above_valence_edge_in_hse06_ev": 0.25, "below_conduction_edge_in_hse06_ev": 4.64}, {"from_charge": "−1", "to_charge": "−2", "above_valence_edge_in_hse06_ev": 4.14, "below_conduction_edge_in_hse06_ev": 0.75}, {"from_charge": "−2", "to_charge": "−1", "above_valence_edge_in_hse06_ev": 0.16, "below_conduction_edge_in_hse06_ev": 4.73}], "u_by_charge_in_hse06_ev": {"0": 0.91, "−1": -0.93}, "gained_by_the_glass_itself_in_hse06_ev": 0.06, "gained_by_the_glass_itself_in_r2scan_ev": 0.06, "states_in_hse06": [{"charge": "+1", "unpaired_electrons": 1, "carriers": "on or beside the defect", "lowest_of_the_charges_tried_at_fermi_levels": "below 1.82 eV", "formation_energy_in_hse06_ev": -0.81, "formation_energy_in_r2scan_ev": -0.14, "correction_included_in_hse06_ev": 0.14, "bonds_of_the_added_O": "O at 1.29, Ta at 2.28 Å", "O_atoms_that_moved_over_1.2_angstrom_and_may_have_moved_the_defect": 2, "new_bonds_between_anions": ["O59–O106 at 1.29 Å"], "atoms_with_most_spin": [{"atom": "O106", "spin": 0.57}, {"atom": "O59", "spin": 0.39, "from_the_added_atom_angstrom": 1.3, "bonds": "O at 1.29, Ta at 2.17, Ta at 2.66 Å"}], "unpaired_electrons_tried_in_either_method": [1, 3], "starts": {"HSE06": 1, "r²SCAN": 36}, "largest_force_ev_per_angstrom": 0.04, "relaxed_positions_of_atoms_that_moved_over_0.15_angstrom": {"O2": [3.25, 1.94, 7.14], "O4": [5.84, 5.58, 5.26], "O6": [4.65, 9.54, 4.96], "O9": [0.69, 3.86, 7.44], "O12": [9.93, 8.23, 9.38], "O14": [8.79, 10.5, 9.35], "O17": [3.09, 0.25, 9.21], "O19": [4.68, 2.12, 10.22], "O20": [6.11, 5.09, 7.74], "O21": [6.54, 0.8, 9.32], "O22": [9.65, -0.04, 6.86], "O24": [9.95, 3.08, 5.93], "O29": [2.93, 3.67, 9.15], "O30": [0.25, 6.43, 7.51], "O31": [8.36, 2.22, 8.16], "O33": [1.07, 9.74, 8.48], "O34": [7.32, 3.41, 5.5], "O36": [0.29, 6.61, 10.29], "O38": [0.94, 6.0, 2.86], "O39": [8.62, 1.31, 3.87], "O40": [1.46, 7.45, 4.97], "O43": [8.58, 7.71, 7.07], "O45": [2.31, 7.77, 9.33], "O48": [7.52, 6.59, 9.43], "O49": [4.64, 10.56, 7.64], "O50": [6.98, 0.4, 6.35], "O51": [6.76, 3.82, 9.86], "O54": [2.62, 4.08, 5.3], "O59": [7.68, 2.92, 2.18], "O63": [5.22, 3.1, 3.77], "O64": [3.17, 8.56, 7.12], "O68": [4.76, 6.75, 8.77], "O69": [3.26, 5.42, 7.28], "O70": [5.71, 2.55, 7.56], "O73": [10.81, 8.82, 6.73], "O74": [8.85, 4.78, 7.61], "O75": [5.81, 7.94, 6.68], "Ta78": [6.57, 2.12, 10.69], "Ta79": [6.61, 4.52, 4.02], "Ta82": [2.51, 3.7, 7.22], "Ta84": [8.16, 8.23, 8.81], "Ta88": [3.24, 9.39, 8.9], "Ta91": [4.86, 6.36, 6.79], "Ta92": [5.87, 5.68, 9.75], "Ta94": [7.31, 3.59, 7.32], "Ta100": [0.5, 7.72, 8.78], "Ta104": [6.21, 9.69, 6.0], "O106": [7.62, 3.45, 12.23]}}, {"charge": "0", "unpaired_electrons": 0, "carriers": "on or beside the defect", "lowest_of_the_charges_tried_at_fermi_levels": "above 1.82 eV and below 2.27 eV", "formation_energy_in_hse06_ev": 1.01, "formation_energy_in_r2scan_ev": 0.88, "bonds_of_the_added_O": "O at 1.42, Ta at 2.00 Å", "O_atoms_that_moved_over_1.2_angstrom_and_may_have_moved_the_defect": 1, "new_bonds_between_anions": ["O59–O106 at 1.42 Å"], "other_minima": [{"uncorrected_energy_over_this_in_hse06_ev": 0.1, "unpaired_electrons": 0}, {"uncorrected_energy_over_this_in_hse06_ev": 0.25, "unpaired_electrons": 0}], "unpaired_electrons_tried_in_either_method": [0, 2], "starts": {"HSE06": 3, "r²SCAN": 33}, "largest_force_ev_per_angstrom": 0.03, "relaxed_positions_of_atoms_that_moved_over_0.15_angstrom": {"O2": [3.29, 1.95, 7.17], "O4": [5.85, 5.47, 5.2], "O6": [4.66, 9.55, 4.97], "O9": [0.7, 3.85, 7.43], "O12": [9.98, 8.23, 9.37], "O14": [8.79, 10.46, 9.37], "O17": [3.11, 0.28, 9.23], "O20": [6.22, 5.1, 7.7], "O21": [6.56, 0.84, 9.31], "O22": [9.66, -0.09, 6.9], "O24": [9.97, 3.08, 5.93], "O29": [2.87, 3.69, 9.17], "O30": [0.3, 6.42, 7.5], "O31": [8.41, 2.21, 8.13], "O33": [1.09, 9.75, 8.49], "O34": [7.37, 3.37, 5.47], "O36": [0.34, 6.62, 10.28], "O39": [8.64, 1.28, 3.92], "O40": [1.48, 7.44, 4.99], "O43": [8.6, 7.73, 7.08], "O45": [2.35, 7.78, 9.31], "O48": [7.57, 6.6, 9.44], "O49": [4.65, 10.56, 7.68], "O50": [7.0, 0.39, 6.36], "O51": [6.76, 3.83, 9.81], "O54": [2.6, 4.1, 5.3], "O59": [7.53, 2.84, 2.26], "O64": [3.17, 8.61, 7.12], "O68": [4.84, 6.74, 8.72], "O69": [3.37, 5.37, 7.28], "O70": [5.74, 2.56, 7.54], "O73": [10.85, 8.8, 6.74], "O74": [8.9, 4.77, 7.61], "O75": [5.84, 7.91, 6.61], "Ta78": [6.6, 2.18, 10.8], "Ta79": [6.64, 4.41, 3.94], "Ta82": [2.54, 3.69, 7.23], "Ta84": [8.19, 8.26, 8.83], "Ta88": [3.26, 9.43, 8.9], "Ta91": [4.94, 6.3, 6.73], "Ta92": [5.93, 5.69, 9.73], "Ta94": [7.36, 3.57, 7.3], "Ta96": [4.66, 1.23, 8.37], "Ta100": [0.54, 7.73, 8.76], "Ta104": [6.23, 9.68, 6.0], "O106": [7.4, 3.39, 12.18]}}, {"charge": "−1", "unpaired_electrons": 1, "carriers": "on or beside the defect", "formation_energy_in_hse06_ev": 3.75, "formation_energy_in_r2scan_ev": 2.65, "correction_included_in_hse06_ev": 0.02, "bonds_of_the_added_O": "Ta at 1.89 Å", "O_atoms_that_moved_over_1.2_angstrom_and_may_have_moved_the_defect": 1, "atoms_with_most_spin": [{"atom": "O106", "spin": 0.76}, {"atom": "O51", "spin": 0.23, "from_the_added_atom_angstrom": 2.1, "bonds": "Ta at 2.04, Ta at 2.05, Ta at 2.29 Å"}], "other_minima": [{"uncorrected_energy_over_this_in_hse06_ev": 0.28, "unpaired_electrons": 1}], "unpaired_electrons_tried_in_either_method": [1], "starts": {"HSE06": 2, "r²SCAN": 29}, "largest_force_ev_per_angstrom": 0.02, "relaxed_positions_of_atoms_that_moved_over_0.15_angstrom": {"O2": [3.29, 1.91, 7.12], "O4": [5.83, 5.38, 5.1], "O6": [4.66, 9.55, 4.96], "O9": [0.75, 3.87, 7.41], "O12": [9.99, 8.25, 9.35], "O14": [8.76, 10.48, 9.39], "O17": [3.11, 0.28, 9.2], "O20": [6.35, 5.19, 7.61], "O21": [6.57, 0.85, 9.27], "O22": [9.67, -0.15, 6.91], "O29": [2.87, 3.66, 9.13], "O30": [0.34, 6.42, 7.47], "O31": [8.45, 2.18, 8.13], "O33": [1.1, 9.76, 8.48], "O34": [7.42, 3.43, 5.51], "O36": [0.34, 6.64, 10.24], "O38": [0.93, 6.03, 2.81], "O40": [1.47, 7.43, 4.97], "O43": [8.63, 7.74, 7.08], "O45": [2.36, 7.79, 9.29], "O48": [7.6, 6.61, 9.44], "O49": [4.67, 10.55, 7.67], "O50": [7.02, 0.37, 6.34], "O51": [6.66, 3.79, 9.51], "O53": [1.71, 4.67, 0.42], "O54": [2.57, 4.11, 5.26], "O59": [7.49, 2.78, 2.74], "O62": [7.28, 8.99, 10.53], "O64": [3.16, 8.63, 7.09], "O68": [4.86, 6.73, 8.65], "O69": [3.53, 5.26, 7.22], "O70": [5.73, 2.54, 7.45], "O73": [10.9, 8.77, 6.74], "O74": [8.97, 4.73, 7.65], "O75": [5.87, 7.88, 6.54], "Ta78": [6.63, 2.19, 10.78], "Ta79": [6.75, 4.25, 3.83], "Ta82": [2.58, 3.65, 7.18], "Ta84": [8.2, 8.26, 8.84], "Ta88": [3.28, 9.44, 8.88], "Ta91": [5.03, 6.24, 6.57], "Ta92": [5.92, 5.7, 9.66], "Ta94": [7.37, 3.57, 7.34], "Ta96": [4.68, 1.24, 8.35], "Ta100": [0.55, 7.75, 8.72], "Ta104": [6.25, 9.66, 5.97], "O106": [7.46, 3.73, 11.48]}}, {"charge": "−2", "unpaired_electrons": 0, "lowest_of_the_charges_tried_at_fermi_levels": "above 2.27 eV", "formation_energy_in_hse06_ev": 5.55, "formation_energy_in_r2scan_ev": 3.74, "correction_included_in_hse06_ev": 0.03, "bonds_of_the_added_O": "Ta at 1.99, Ta at 2.09, Ta at 2.18 Å", "O_atoms_that_moved_over_1.2_angstrom_and_may_have_moved_the_defect": 1, "other_minima": [{"uncorrected_energy_over_this_in_hse06_ev": 0.31, "unpaired_electrons": 0}], "unpaired_electrons_tried_in_either_method": [0], "starts": {"HSE06": 3, "r²SCAN": 20}, "largest_force_ev_per_angstrom": 0.012, "relaxed_positions_of_atoms_that_moved_over_0.15_angstrom": {"O3": [3.99, 4.83, 0.33], "O4": [6.05, 5.02, 5.72], "O11": [3.38, 2.41, 1.55], "O12": [9.76, 8.35, 9.23], "O17": [3.04, 0.34, 9.28], "O19": [4.69, 2.35, 10.18], "O20": [5.86, 4.8, 8.15], "O21": [6.5, 0.95, 9.24], "O22": [9.61, -0.23, 6.91], "O28": [6.87, 10.21, 12.33], "O30": [0.09, 6.46, 7.56], "O31": [8.39, 2.14, 7.63], "O33": [1.03, 9.79, 8.47], "O36": [0.24, 6.72, 10.32], "O41": [5.89, 5.32, 2.65], "O43": [8.57, 7.67, 6.95], "O44": [1.6, 1.89, 10.92], "O45": [2.22, 7.81, 9.2], "O48": [8.21, 6.21, 9.72], "O49": [4.54, 10.64, 7.77], "O50": [6.92, 0.3, 6.23], "O51": [6.59, 4.12, 11.42], "O53": [1.39, 4.55, 0.63], "O55": [5.79, 6.76, 11.15], "O61": [8.28, 5.28, 3.74], "O62": [7.31, 8.88, 10.38], "O65": [7.92, 9.16, 4.88], "O68": [6.15, 7.02, 8.55], "O73": [10.88, 8.76, 6.71], "O75": [5.96, 7.79, 6.21], "Ta78": [6.62, 2.33, 10.75], "Ta79": [6.83, 4.09, 3.87], "Ta80": [2.76, 3.4, -0.01], "Ta84": [7.92, 7.95, 8.67], "Ta88": [3.17, 9.47, 8.91], "Ta91": [5.17, 6.23, 6.85], "Ta92": [6.61, 5.38, 9.89], "Ta94": [7.16, 3.56, 7.15], "Ta96": [4.61, 1.3, 8.41], "Ta100": [0.34, 7.8, 8.77], "Ta104": [6.34, 9.6, 5.81], "O106": [7.35, 3.52, 9.32]}}]}